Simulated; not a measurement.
{"film": "amorphous Ga–Zn oxide (Ga:Zn = 2:1)", "defect": "one or two trapped holes", "series": "Trapped holes in amorphous Ga–Zn oxide (Ga:Zn = 2:1), from site to site", "method": "Plane-wave PAW DFT in our DFT code, at the one k-point (¼, ¼, ¼) and at the film's own fixed lattice. r²SCAN found the structures, with the middle of a smooth cutoff at 330 eV in the searches and then at 540 eV. HSE06, DD-PBE0 and HISS are single points at those structures, at 510 eV. DD-PBE0 has 1/ε∞ = 0.313 of exact exchange, by the film's calculated ε∞, and HISS is a double range-separated hybrid. An even number of electrons was relaxed without spin, and then tested for a lower magnetic state in r²SCAN, but not in the hybrids. \"HSE06, relaxed\" is no single point, but has each structure converged again in HSE06. At each charge DFT relaxed starting structures about the site. Where a first round of those gave a form of the wanted sort, with an even number of electrons, a learned potential proposed more. The lowest form of that sort was taken, which needn't be the lowest in the cell. Where hops were searched, it then settled, step by step, into any lower minimum that it reaches with its charge kept, either over less than 0.2 eV or, if that minimum is no hop away, by a way no higher than its lowest hop. The film wasn't annealed about it. No atom comes or goes, and charge 0 is the perfect film. At +2 two O are bonded, as a peroxide. The first starts lay within about 3.5 Å of the chosen O, and were followed wherever they relaxed to. At +1 one hole is trapped, within 4.2 Å of the chosen O, and may lie on other atoms. A single hole counts as trapped if two atoms have at least 0.45 of its spin in r²SCAN, by Hirshfeld's moments. r²SCAN tends to spread a hole, and to distort the film too little about it. It may find none where a hybrid would, and the hybrids' single points may bind one too weakly. That, or a missed form, would make the correlation energy U too low. So a hole was also relaxed in HSE06 directly, with the metals pushed back from one O near the defect, and the spin set there. It began from r²SCAN's lowest minimum, or from the form with no hole, and r²SCAN's starts may include its result. In \"HSE06, relaxed\", levels and comparisons between sites take the lower of the two forms, unless that hole went over 4.2 Å away. Where it's over 0.1 eV the lower, those comparisons leave out the other methods' values that involve this charge, as a film's means always do. They leave out those values in every method where HSE06's hole didn't stay at the defect, and r²SCAN's lies over 0.2 eV above one that spread or went elsewhere. A formation energy has the Fermi level at the same method's conduction edge and has Kumagai and Oba's correction for a charge's images. A level (q/q′) is the Fermi level at which those charges' lowest forms tie. Unless they say otherwise, levels are counted from the same method's conduction edge in the perfect cell, with its atoms at rest, so a positive one is in the band. The valence edge is that cell's highest filled level, and a level under it means that the holes would rather be in the band. Two charges' forms may lie at different places, and what is calculated from both then includes the energy of that move. The edges are from a 2×2×2 mesh through Γ. Electrons that spread over more than a quarter of the atoms are the band's, and give no value. Atoms' charges and spins, lengths and harmonic wavenumbers are r²SCAN's, the last with all but the defect's own atoms held. A free energy adds the ideal gases, those atoms' modes and an O₂'s spin states, less the chosen O's three modes for each O of the film that those atoms include or replace, and no other change in the film's vibrations or edges. To see whether the glass itself had relaxed, each of r²SCAN's forms was undone and relaxed, which can miss a gain. A form one hop away wasn't, and may include one. It's the end of a hop that was recorded, and others may end lower. In, Ga and Zn count as bonded to O, F or N within 2.65, 2.35 and 2.5 Å, and to Cl within 0.35 more. Two anions are bonded within 2.1 Å, or 2.3 with Cl. A metal's count of O leaves out an added O₂. Its bond to O is broken or made if it passes that length by 0.15 Å on both sides. Coordinates are in Å from the middle of the defect's anions, or from the O that has most of a lone hole, as are a form's distances to the chosen site and to other forms. The film's change leaves out any atom that is added or taken out, with its bonds.", "film's_making": "The film is modelled by 8 cubic, periodic and stoichiometric cells of 168 atoms, with no surface and no hydrogen of their own. A learned potential cooled each from a melt, at 10 K/ps from 1,900 to 700 K, at no pressure. r²SCAN relaxed the cells to zero pressure, though a cube keeps a shear stress of about 1 GPa, and aged them: it put a vacancy (neutral, and +2) or a proton at each O, or a hydride beside each metal atom, relaxed, undid that and relaxed again, and kept any form that was over 0.04 eV lower with no O–O or metal–metal bond. A wider search can still find lower ones. A sputtered or ALD film isn't made so, and its structure may differ.", "known_errors": "At 30 sites of ten such defects in three compositions, r²SCAN's search was repeated with up to twice the starts and other random shakes. Of their 55 forms, 51 kept their energy within 0.05 eV. The other four differed by 0.3 to 0.5 eV (20 to 35% of r²SCAN's mean gap), two each way, so a search can miss a lower form. In cells four times as large, relaxed again in r²SCAN at the lower cutoff and with no new search, 55 formation energies moved by 0.13 eV, and 39 levels by 0.12 (root mean squares; both about 9% of that gap). Those of charged added O, of two holes and of two trapped electrons moved by up to 0.5. One lone hole spread further there. At the same structures, 16 r²SCAN levels differed in VASP by 0.04 eV, and 47 formation energies by 0.08 (root mean squares; 3 and 6% of that gap). From each method's conduction edge, 27 two-electron levels of added O, and of N, F or Cl in an O's place, lay on average 0.60 eV higher in r²SCAN than in the RPA with G₀W₀'s edge, and 0.42 higher in HSE06 (20 and 14% of G₀W₀'s gap). DD-PBE0's and HISS's differed from the RPA's by 2 and 4% of it (root mean squares).", "lab_check": "No energy or level of this defect in an amorphous film was compared with a measurement, so those and their trends with composition are unchecked. We found no sound measured energy of a peroxide of In, Ga or Zn. In crystals, the enthalpies of making Li₂O₂, SrO₂ and BaO₂ from their metals' oxides and O₂ were compared with measured ones, at 298 K and with r²SCAN's harmonic modes. HSE06's were too high by 0.29 eV for each added O (a root mean square; 49% of their size), which misses our bar of 0.2 eV, DD-PBE0's by 49%, HISS's by 41% and r²SCAN's by 27%. HSE06's changes between metals were off by 17% of the measured changes, within our bar of 50%. In crystalline β-Ga₂O₃ a spin resonance is put down to a hole that traps itself on one O, though that is disputed. r²SCAN's search found none there, which is a miss. HSE06's direct relaxation was added after that, and so doesn't count, but traps one, with its level 0.14 eV (3% of the gap) over the valence edge. HSE06's gap of amorphous InGaZnO₄ is 21% under measured ones, and DD-PBE0's and HISS's are 8 to 9% over.", "cell": {"atoms": "Ga48 Zn24 O96", "side_Å": 12.9, "film's_density_g/cm³": 5.08}, "site": "cell 7, site 117, an O that was chosen for having the largest share of its cell's highest filled level in r²SCAN", "that_O_in_the_perfect_film": {"its_metals_(and_how_many_O_each_has)": "Ga at 1.86 Å (5 O), Zn at 1.88 Å (4 O), Zn at 2.00 Å (4 O)", "Bader_charge_e": -1.29, "electron's_potential_energy_over_the_mean_at_O_eV": 0.9, "atoms_within_3.5_Å_of_it_xyz": "O 0.00 0.00 0.00; Ga 1.00 1.44 -0.61; Zn -1.49 -0.85 -0.75; Zn -0.06 0.22 1.99; Zn 1.66 -1.69 -1.07; O 2.41 0.19 -1.10; O 1.97 1.67 1.08; O 0.21 1.28 -2.48; O -1.11 1.85 1.85; O -0.16 -2.50 -1.43; O 1.64 -0.67 2.32; Zn 2.95 0.05 1.08; O -2.69 0.57 -1.76; O -2.80 -1.65 0.35; Ga -1.54 1.89 -2.46"}, "cell's_gap_eV": {"r²SCAN": 1.65, "HSE06": 2.89, "DD-PBE0": 4.23, "HISS": 3.79, "HSE06, relaxed": 2.83}, "calculated_static_permittivity_in_the_correction": 10.4, "charges": [{"charge": "+2", "starting_structures": "53, of which 1 shared their charge with a band, or had no bond to hold it", "it_is": "a peroxide ion", "bonds": ["O–O at 1.495 Å"], "its_anions": [{"atom": "O", "its_metals_(and_how_many_O_each_has)": "Ga at 2.00 Å (4 O), Zn at 2.21 Å (5 O), Zn at 2.23 Å (4 O)", "Bader_charge_e": -0.71}, {"atom": "O", "its_metals_(and_how_many_O_each_has)": "Zn at 2.04 Å (4 O), Ga at 2.05 Å (5 O), Zn at 2.34 Å (5 O)", "Bader_charge_e": -0.69}], "from_the_chosen_site_Å": 1.06, "film's_change": {"furthest_move": "O by 1.81 Å", "move_over_0.5_Å": "3 O and 1 Zn", "bonds_broken": "1 Ga–O and 2 Zn–O", "bonds_made": "3 Zn–O"}, "atoms_within_3.5_Å_xyz": "O 0.54 -0.50 0.15; O -0.54 0.50 -0.15; Ga 0.38 2.13 -0.97; Zn 0.99 -0.96 -1.96; Zn -1.93 0.54 1.34; Zn 2.40 0.72 0.31; Ga 0.73 -1.86 1.59; O 1.74 0.96 -1.67; O 1.33 2.17 0.71; Zn -2.28 -0.39 -1.43; O -0.92 -1.80 -1.95; O -3.00 -0.70 0.32; O 1.71 -2.72 0.31; O -0.54 1.85 -2.74; O -2.00 2.45 1.30; O -0.72 -2.31 2.51", "its_own_atoms'_wavenumbers_cm⁻¹": [810, 531, 408, 336, 306, 242], "formation_energy_eV": {"r²SCAN": 4.14, "HSE06": 4.72, "DD-PBE0": 5.87, "HISS": 5.63, "HSE06, relaxed": 4.8}, "of_which_the_images'_correction_in_r²SCAN_eV": 0.57}, {"charge": "+1", "starting_structures": "11, of which 10 spread the hole over many atoms", "atoms_with_at_least_0.1_of_the_hole's_spin": [{"atom": "O", "its_metals_(and_how_many_O_each_has)": "Ga at 1.85 Å (5 O), Zn at 2.04 Å (5 O), Zn at 2.18 Å (5 O)", "Bader_charge_e": -0.97, "spin": 0.53}, {"atom": "O", "its_metals_(and_how_many_O_each_has)": "Ga at 1.83 Å (4 O), Zn at 1.95 Å (4 O), Zn at 1.96 Å (5 O)", "Bader_charge_e": -1.16, "spin": 0.22, "from_the_first_Å": 2.44}, {"atom": "O", "its_metals_(and_how_many_O_each_has)": "Ga at 1.86 Å (4 O), Ga at 1.86 Å (4 O), Ga at 2.11 Å (5 O)", "Bader_charge_e": -1.27, "spin": 0.1, "from_the_first_Å": 2.47}], "from_the_chosen_site_Å": 0.96, "film's_change": {"furthest_move": "O by 1.22 Å", "move_over_0.5_Å": "3 O and 1 Zn", "bonds_broken": "1 Ga–O", "bonds_made": "2 Zn–O"}, "atoms_within_3.5_Å_xyz": "O 0.00 0.00 0.00; Ga 1.60 0.88 -0.31; Zn -1.03 -1.65 -0.64; Zn -0.03 -0.91 1.99; O -0.60 0.97 2.16; O 0.82 0.62 -2.25; Ga -0.95 1.16 -2.12; O -2.22 -0.20 -1.63; O -1.49 -2.04 1.16; O 1.74 -1.75 1.54; O 2.49 0.90 1.43; O 2.87 -0.49 -0.81; O -1.14 2.70 -1.08; O 1.74 2.74 -0.37; O 0.39 -3.12 -1.10; Zn 2.25 -2.49 -0.52", "formation_energy_eV": {"r²SCAN": 1.87, "HSE06": 2.45, "DD-PBE0": 3.05, "HISS": 2.95, "HSE06, relaxed": 2.46}, "of_which_the_images'_correction_in_r²SCAN_eV": 0.15, "the_hole_as_it_relaxed_in_HSE06_directly,_with_that_method's_lengths_and_spins": {"atoms_with_at_least_0.1_of_the_hole's_spin": [{"atom": "O", "its_metals_(and_how_many_O_each_has)": "Ga at 1.90 Å (5 O), Zn at 1.97 Å (4 O), Zn at 2.08 Å (4 O)", "spin": 0.58}, {"atom": "O", "its_metals_(and_how_many_O_each_has)": "Ga at 1.85 Å (4 O), Zn at 1.96 Å (4 O), Zn at 2.01 Å (4 O)", "spin": 0.29, "from_the_first_Å": 2.3}], "from_the_chosen_site_Å": 0.59, "from_the_other_charges'_forms_Å": {"+2": 1.6}, "film's_change": {"furthest_move": "O by 0.60 Å", "move_over_0.5_Å": "1 O and 1 Zn", "bonds_broken": "1 Zn–O", "bonds_made": "1 Zn–O"}, "formation_energy_eV": {"HSE06, relaxed": 2.49}}}], "between_the_charges'_forms_in_r²SCAN_Å": {"+2 and +1": 2.0}, "levels_from_the_conduction_edge_eV": {"(+2/0)": {"r²SCAN": -2.07, "HSE06": -2.36, "DD-PBE0": -2.94, "HISS": -2.81, "HSE06, relaxed": -2.4}, "(+2/+1)": {"r²SCAN": -2.27, "HSE06": -2.27, "DD-PBE0": -2.83, "HISS": -2.67, "HSE06, relaxed": -2.34}, "(+1/0)": {"r²SCAN": -1.87, "HSE06": -2.45, "DD-PBE0": -3.05, "HISS": -2.95, "HSE06, relaxed": -2.46}}, "those_levels_over_the_valence_edge_eV": {"(+2/0)": {"r²SCAN": -0.41, "HSE06": 0.53, "DD-PBE0": 1.3, "HISS": 0.98, "HSE06, relaxed": 0.43}, "(+2/+1)": {"r²SCAN": -0.62, "HSE06": 0.63, "DD-PBE0": 1.41, "HISS": 1.12, "HSE06, relaxed": 0.49}, "(+1/0)": {"r²SCAN": -0.21, "HSE06": 0.44, "DD-PBE0": 1.19, "HISS": 0.84, "HSE06, relaxed": 0.37}}, "correlation_energy_U,_the_second_electron's_level_less_the_first's_eV": {"r²SCAN": 0.4, "HSE06": -0.18, "DD-PBE0": -0.22, "HISS": -0.28, "HSE06, relaxed": -0.11}, "notes": ["At charge +2, the film doesn't go back once the defect is undone, but in r²SCAN stays 0.17 eV over where it began.", "At charge +1, the film doesn't go back once the defect is undone, but in r²SCAN stays 0.17 eV over where it began.", "At charge +1, r²SCAN's search also reached a form that is 0.11 eV lower, but isn't counted, as it spreads its hole over many atoms.", "In r²SCAN the level (+2/0) is under the valence edge, so that charge's holes would rather be in the band.", "In r²SCAN the level (+2/+1) is under the valence edge, so that charge's holes would rather be in the band.", "In r²SCAN the level (+1/0) is under the valence edge, so that charge's holes would rather be in the band."], "note_on_the_runs": "A run of rough relaxations has up to four, with the time of all and the steps of the longest.", "run_times": ["rough r²SCAN relaxations of a search, in our DFT code, 34 runs (168 atoms): 138 to 1,228 s each on 4 vCPUs (AMD EPYC, AMD EPYC 9755, Intel Xeon).", "relaxations with a learned potential, and not DFT (168 atoms): 6 s on one shared H100.", "r²SCAN relaxation and single point, in our DFT code, 4 runs (168 atoms): 161 to 549 s each on 8 vCPUs (AMD EPYC, Intel Xeon).", "single points in HSE06, DD-PBE0, HISS, with the search for lower states, in our DFT code, 2 runs (168 atoms): 37 to 95 s each on one H100.", "HSE06 relaxation and single point, in our DFT code, 3 runs (168 atoms): 21 to 64 s each on one H100.", "r²SCAN force constants by finite differences, in our DFT code, 2 runs (168 atoms): 189 to 834 s each on 8 vCPUs (AMD EPYC, Intel Xeon).", "r²SCAN relaxation and single point, in our DFT code (168 atoms): 11 s on one H200.", "rough r²SCAN relaxations of a search, in our DFT code (168 atoms): 8 s on one H200.", "single points in HSE06, DD-PBE0, HISS, with the search for lower states, in our DFT code (168 atoms): 35 s on one H200.", "HSE06 relaxation and single point, in our DFT code (168 atoms): 19 s on one H200.", "single points in r²SCAN, HSE06, DD-PBE0, HISS, with the search for lower states, in our DFT code (168 atoms): 110 s on one H200.", "single points in HSE06, with the search for lower states, in our DFT code (168 atoms): 32 s on one H200."]}